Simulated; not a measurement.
{"material": "amorphous Ga₅₀Sn₅₀ oxide", "family": "amorphous oxide semiconductors", "design": {"base": "Sn", "second": "Ga", "second_percent": 50, "third": null, "third_percent": 0, "fourth": null, "fourth_percent": 0}, "nominal_atomic_percent": {"Ga": 18.18, "O": 63.64, "Sn": 18.18}, "method": "The learned potential PET-MAD-S 1.6 cooled 6 melts of about 99 atoms (starting temperature 3400 to 3800 K) at 75 to 230 K/ps, with its pressure corrected to DFT's, to 45% of their starting temperature, and then to 300 K in a few ps. r²SCAN+rVV10 then relaxed each glass's atoms and volume at 0 K. Springs kept the hot anions from pairing. So fast a quench leaves more disorder than a real glass has, and the composition may really crystallise or unmix. VASP then calculated the cells in r²SCAN+rVV10 at one k-point, without spin. A cell counts as relaxed if no force is over 0.15 eV/Å. A learned potential proposes how the ions follow a strain or a field, and directions in which it slides are pinned. That can leave one cell's modulus a fifth too high. The moduli are Voigt's averages, an upper bound. Neighbours are counted within 1.32 times the cation's usual distance to its three nearest anions, and their means are over the cations. The mean bond length averages each kind of bond's median. The formation energy is from the elements' crystals and molecules, whose runs had their own cutoff and k-meshes, with no correction. The electrons' responses are plain r²SCAN's. ε∞ is from our DFT code, by perturbation theory on a 3×3×3 mesh, with the cells as VASP had relaxed them. The ions' part of κ is VASP's, with Born charges from a finite field at one k-point. The spectrum is VASP's, of independent electrons on a 3×3×3 mesh, with the empty bands raised by HSE06's shift. Tauc's line is fitted where α is 30,000 to 200,000 per cm, and no gap is given where it ends well below the cells' lowest transitions. The index is at 633 nm, from our DFT code's ε∞, with that spectrum's dispersion.", "check_against_measurements": {"summary": "Against measurements on dense films and bulk glasses of oxides and oxynitrides, this method's mean error, and its root-mean-square error in a change, were: density 1% low and 5% (45 cases); Young's modulus 18% low and 21% (29 cases); index 1% high and 3% (34 cases); dielectric constant κ 3% low and 37% (76 cases); Tauc gap 13% low and 23% (31 cases, and 1 with no value). Over amorphous materials of all sorts, they were 1% high and 2% for 50 bond lengths, and 1% high and 13% for 53 coordination numbers. No formation energy or thermal conductivity was compared. Those cases had ε∞ from VASP's finite field at one k-point, so the index and κ with our DFT code's ε∞ haven't been compared with measurements.", "properties": {"density": {"bar": "met", "least_change_taken_as_resolved": "12%"}, "Young's modulus": {"bar": "missed, with an error in a change of 21% (23% among films), against a bar of 11% and 64% for predicting no change", "least_change_taken_as_resolved": "26%"}, "refractive index": {"bar": "missed, with an error in a change of 4.1% among films, against a bar of 3.5% and 19% for predicting no change", "least_change_taken_as_resolved": "7%"}, "dielectric constant κ": {"bar": "missed, with an error in a change of 37% (45% among films), against a bar of 15% and 90% for predicting no change", "least_change_taken_as_resolved": "57%"}, "mean bond length": {"bar": "missed, with an error in a change of 2.7% among films, against a bar of 2% and 22% for predicting no change", "least_change_taken_as_resolved": "4%"}, "mean coordination number": {"bar": "missed, with an error in a change of 13% (15% among films), against a bar of 10% and 69% for predicting no change", "least_change_taken_as_resolved": "17%"}}}, "density_g_per_cm3": {"mean": 6.061, "standard_error": 0.051, "cells": 6}, "youngs_modulus_gpa": {"mean": 132.899, "standard_error": 3.23, "cells": 6}, "refractive_index": {"mean": 2.051, "standard_error": 0.011, "cells": 4}, "static_dielectric_constant": {"mean": 13.076, "standard_error": 0.423, "cells": 4}, "tauc_gap_ev": {"mean": 2.583, "standard_error": 0.046, "cells": 4}, "mean_coordination": {"mean": 5.343, "standard_error": 0.062, "cells": 6}, "mean_bond_length_angstrom": {"mean": 1.997, "standard_error": 0.004, "cells": 6}, "formation_energy_ev_per_atom": {"mean": -1.855, "standard_error": 0.005, "cells": 6}, "reuss_lower_bound_on_youngs_modulus_gpa": 124.282, "neighbours": {"Ga": {"O": {"number": 4.833, "median_distance_angstrom": 1.913}}, "O": {"Ga": {"number": 1.381, "median_distance_angstrom": 1.913}, "Sn": {"number": 1.672, "median_distance_angstrom": 2.067}}, "Sn": {"O": {"number": 5.852, "median_distance_angstrom": 2.067}}}, "spectrum": {"note": "Near and below the gap it includes the defect states that so fast a quench leaves.", "photon_energy_ev": [1.6, 2.1, 2.6, 3.1, 3.6, 4.1, 4.6, 5.1, 5.6], "epsilon_2": [0.0, 0.001, 0.018, 0.136, 0.384, 0.679, 1.007, 1.212, 1.459]}, "notes_on_the_results": {"remarks": ["1 of the 6 melts showed Bragg peaks at first, and ended amorphous only when cooled again, faster.", "HSE06's highest filled and lowest empty levels at Γ, which may be a defect's, lie 2.66, 2.21, 2.32, 2.39 eV apart in the cells. It puts the six levels on each side of the gap 1.16 eV further apart, on average, than r²SCAN does.", "Tauc's line is fitted to the cells' mean r²SCAN spectrum of independent electrons, raised by that much, where α is 30,000 to 200,000 cm⁻¹. α first reaches 10,000 cm⁻¹ at 3.10 eV and 100,000 cm⁻¹ at 4.60 eV.", "The cells' own indices are 2.065, 2.057, 2.020, 2.063, and those cells' mean density is 6.042 g/cm³."]}, "run_times": ["r²SCAN response to a field in our DFT code, 4 runs (99 atoms): 26 to 29 s each on one H100."]}